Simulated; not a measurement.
{"formula": "V12ZnAl3", "space_group": "Pmmm", "property": "magnetic ground state among collinear orders", "method": {"name": "r²SCAN", "program": "dft", "known_error": "On metals of V to Ni other than oxides and halides in our tests, it told rightly whether a magnet has a net moment or is an antiferromagnet in 82 of 96, made strong magnets' net moments 14% too large on average, and gave moments to 13 of 22 that have no magnetic order. Its competing phases and elements may have used any of our builds. Put on one zero, their energies agreed within 0.13 meV per atom in nine of ten, but about one magnetic run in fifty ended in another state."}, "notes": ["The moments are spins alone, and a site's is that within a sphere whose radius is about 0.4 of its atom's shortest bond.", "A label such as V1 counts that element's sites, in the structure's order.", "Moments that are too large can reverse the polarisation's sign, as they do in iron.", "In our tests r²SCAN made most magnetic metals' net moments too large, a few by over half. A weak moment can be several times too large, and even a large one may not be real."], "caution": "Some of these results are doubtful; see the notes after them.", "values": {"magnetic_order": "ferromagnetic", "kind_of_order_is_decided_in_this_method": true, "net_moment_μB_per_formula_unit": 7.69, "magnetisation_T": 0.41, "site_moments_μB": {"V1": 0.62, "V2": 0.29, "V3": 0.54, "V4": 0.47, "V5": 0.43}, "spin_polarisation_at_fermi_level_percent": -28, "list_of_orders": [{"order": "parallel spins", "energy_meV_per_magnetic_atom": 0}, {"order": "no moments", "energy_meV_per_magnetic_atom": 18.1}]}, "structure": {"cell": {"a": 4.771, "b": 4.779, "c": 9.567}, "sites": [["V", "2i", 0.2492, 0, 0], ["V", "2j", 0.2495, 0, 0.5], ["V", "2r", 0, 0.5, 0.1234], ["V", "2r", 0, 0.5, 0.3712], ["V", "4v", 0.5, 0.2497, 0.2504], ["Zn", "1f", 0.5, 0.5, 0], ["Al", "1h", 0.5, 0.5, 0.5], ["Al", "2q", 0, 0, 0.2506]], "relaxed_in": "r²SCAN", "starting_structure": "a calculated one from the Alexandria database"}, "ground_state": {"method": "r²SCAN", "program": "dft", "energy_above_hull_meV_per_atom": 92}, "notes_on_the_results": {"notes": ["By their coarse meshes of k-points, the list's energies can be several meV off.", "The polarisation is averaged over about 0.1 eV, and is negative since it favours the minority spin.", "This is the lowest state found from 12 collinear starts. The list's distances and energies, per magnetic atom, are from rougher runs with fewer k-points, on the structure relaxed from parallel spins. With the two compared states relaxed and with the full k-points, the best other state lies 12.7 meV per magnetic atom higher. The atoms that count as magnetic here are 5/6 of the V."]}}